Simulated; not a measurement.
{"formula": "Li5SbO5", "space_group": "C2/m", "property": "orbital make-up of the electronic states", "method": {"name": "r²SCAN, with Löwdin's projections of the states", "program": "our DFT code", "known_error": "In our tests on 61 crystals, our DFT code and VASP agreed within 0.05 eV on a centre and 1 point on a share nine times in ten, but another choice of orbitals often changes a share by 10 to 60% of itself, and typically moves a centre by 0.1 eV, or by 0.3 for an early metal's d and 0.7 for a metal's p."}, "notes": ["Our DFT code projects the states on free atoms' orbitals, made orthogonal by Löwdin's method, and our own script averages over energy, so counts and shares are approximate.", "A shell's centre is the mean energy of the middle 80% of its filled states, over all its element's atoms, and its marks are the means around their 10% and 90% points. Its count includes its share of the bonds, so a formally empty shell has one too.", "What a shell has below the lowest energy that is counted, as in the 2s bands of N, O and F, is left out, so its count can be short.", "Energies are from the valence-band top, and states are counted down to −12 eV, or −17 for Sb 5s. A shell may have gaps between its marks, so its centre is a mean and needn't be a level. Weight in a distant band can pull a mark far out, and the centre too.", "The shares of the highest filled and the lowest empty state are means over any states that are degenerate with them. Those within 0.3 eV can differ, since a flatter band nearby can outweigh that state.", "These states are calculated without spin–orbit coupling, which would split Sb 5p.", "The remaining notes are on the crystal's structure and ground state.", "The gap in r²SCAN is typically 20 to 30% too narrow, by our tests."], "caution": "Some of these results are doubtful; see the notes after them.", "structure": {"cell": {"a": 9.676, "b": 4.006, "c": 5.794, "beta": 108.88}, "sites": [["Li", "2a", 0, 0, 0], ["Li", "4i", 0.2867, 0, 0.1555], ["Li", "4i", 0.3108, 0, 0.6401], ["Sb", "2c", 0, 0, 0.5], ["O", "2d", 0, 0.5, 0.5], ["O", "4i", 0.1446, 0, 0.3264], ["O", "4i", 0.1571, 0, 0.8174]], "relaxed_in": "r²SCAN", "starting_structure": "a measured one from the Crystallography Open Database"}, "values": {"filled_shells": {"Sb 5s": {"electrons_per_atom": 0.7, "centre_eV": -7.5, "lower_mark_eV": -8.4, "upper_mark_eV": -5.1}, "Sb 5p": {"electrons_per_atom": 1.1, "centre_eV": -4.23, "lower_mark_eV": -6.3, "upper_mark_eV": -2.8}, "O 2p": {"electrons_per_atom": 5.3, "centre_eV": -1.83, "lower_mark_eV": -4.5, "upper_mark_eV": -0.4}}, "shares_within_0.3_eV_of_the_valence_band_top_percent": {"O 2p": 98, "the rest": 2}, "shares_within_0.3_eV_of_the_conduction_band_bottom_percent": {"O 2p": 24, "Sb 5s": 19, "the rest": 57}, "shares_of_the_highest_filled_state_percent": {"O 2p": 99, "the rest": 1}, "shares_of_the_lowest_empty_state_percent": {"O 2p": 21, "Sb 5s": 18, "the rest": 61}}, "ground_state": {"method": "r²SCAN", "program": "our DFT code", "energy_above_hull_meV_per_atom": 0, "magnetic_order": "none"}, "notes_on_the_results": {"notes": ["The rest of the states lies in shells that aren't named, such as most elements' outer s, or in no orbital, as between the atoms. At the conduction-band bottom it is so large that the named shells are a poor description. Most metals' empty p shells aren't projected on, so their neighbours' counts and shares take in part of that weight."]}, "run_times": {"this_property": ["Our DFT code, r²SCAN single point with density of states (11 atoms, 245 k-points, 2,250-point k-mesh for the density of states): 13 s on 16 vCPUs (AMD EPYC)."]}}